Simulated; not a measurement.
{"formula": "Sr3CaMg8", "space_group": "R3m", "property": "electric field gradients and quadrupole couplings", "method": {"name": "r²SCAN", "program": "dft", "known_error": "In our tests on 74 crystals, 83 quadrupole couplings of various elements lay typically 10% from the measured ones, and within 25% four times in five, though small ones can be far off."}, "notes": ["The gradients are for atoms at rest. Vzz is the tensor's principal value of largest size. A coupling is the size of eQVzz/h, for the isotope's tabulated quadrupole moment Q (Stone, IAEA, INDC(NDS)-0833, 2021). A site's number counts its element's sites in the structure's order."], "caution": "Some of these results are doubtful; see the notes after them.", "values": {"sites": {"Sr1": {"Vzz_1e21_V_per_m2": null}, "Sr2": {"Vzz_1e21_V_per_m2": -0.29, "asymmetry": 0.0, "isotope": "87Sr", "quadrupole_coupling_size_MHz": 2.16, "highest_NQR_line_MHz": 0.36}, "Sr3": {"Vzz_1e21_V_per_m2": null}, "Ca": {"Vzz_1e21_V_per_m2": 0.09, "asymmetry": 0.0, "isotope": "43Ca", "quadrupole_coupling_size_MHz": 0.093, "highest_NQR_line_MHz": 0.02}, "Mg1": {"Vzz_1e21_V_per_m2": -0.04}, "Mg2": {"Vzz_1e21_V_per_m2": 0.03}, "Mg3": {"Vzz_1e21_V_per_m2": -0.06, "asymmetry": 0.54, "Vzz_axis": "at 79° to its shortest bond (to Mg)", "isotope": "25Mg", "quadrupole_coupling_size_MHz": 0.305, "highest_NQR_line_MHz": 0.087}, "Mg4": {"Vzz_1e21_V_per_m2": 0.06, "asymmetry": 0.79, "Vzz_axis": "at 38° to its shortest bond (to Mg)", "isotope": "25Mg", "quadrupole_coupling_size_MHz": 0.291, "highest_NQR_line_MHz": 0.08}}}, "structure": {"cell": {"a": 6.383, "c": 31.292}, "sites": [["Sr", "3a", 0, 0, 0], ["Sr", "3a", 0, 0, 0.1256], ["Sr", "3a", 0, 0, 0.502], ["Ca", "3a", 0, 0, 0.6262], ["Mg", "3a", 0, 0, 0.3132], ["Mg", "3a", 0, 0, 0.8135], ["Mg", "9b", 0.1664, 0.8336, 0.8977], ["Mg", "9b", 0.1674, 0.8326, 0.3958]], "relaxed_in": "r²SCAN", "starting_structure": "a calculated one from the Alexandria database"}, "ground_state": {"method": "r²SCAN", "program": "dft", "energy_above_hull_meV_per_atom": 7, "magnetic_order": "none"}, "notes_on_the_results": {"notes": ["In 10²¹ V/m², Vzz comes out as +0.15 (asymmetry 0.00) at Sr1 and −0.09 (asymmetry 0.00) at Sr3. That isn't given as a value, since it changes much with the k-points.", "At Mg1, a coarser mesh of k-points changes the gradient by 82%.", "At Mg2, a coarser mesh of k-points changes the gradient by 114%.", "At Mg3, a coarser mesh of k-points changes the gradient by 45%.", "At Mg4, a coarser mesh of k-points changes the gradient by 55%.", "At Sr2 and Ca, a coarser mesh of k-points may change the gradient by up to a quarter, or by 0.04 × 10²¹ V/m² where it is small.", "At Mg1 the asymmetry comes out as 0.00, with Vzz along c, and 25Mg's coupling and highest NQR line as 0.17 and 0.051 MHz. Only Vzz is given as a value, and it shows only that the gradient is near zero, since in a metal so small a one may be mostly the k-mesh's noise.", "At Mg2 the asymmetry comes out as 0.00, with Vzz along c, and 25Mg's coupling and highest NQR line as 0.124 and 0.037 MHz. Only Vzz is given as a value, and it shows only that the gradient is near zero, since in a metal so small a one may be mostly the k-mesh's noise."]}, "run_times": {"this_property": ["r²SCAN single point with electric field gradients (12 atoms, 500 k-points): 14 s on 16 vCPUs (AMD EPYC).", "r²SCAN single point with electric field gradients (12 atoms, 256 k-points): 25 s on 4 vCPUs (AMD EPYC).", "Together these used 5.4 vCPU-minutes."]}}